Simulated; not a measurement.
{"subject": "InP with Sn on 1.56% of the P sites (3.1×10²⁰ cm⁻³)", "series": ["Dopants on 1.56% of the P sites of InP (3.1×10²⁰ cm⁻³)", "Sn on P in InP"], "host": {"name": "InP", "space_group": "F-43m", "conventional_vectors_ang": {"a": [5.886, 0.0, 0.0], "b": [0.0, 5.886, 0.0], "c": [0.0, 0.0, 5.886]}, "about": "Its lattice was relaxed beforehand in our DFT code, with r²SCAN+rVV10.", "conduction_edge_at": "Γ", "valence_edge_at": "Γ"}, "cell": {"about": "One neutral dopant in a periodic cell with the undoped lattice, so the dopants form an ordered array, all of them substitutional, with no pairs, clusters or compensating defects. It doesn't show whether so much can be dissolved, or how much of it would be active in a real sample. In particular, one neutral dopant can't form a negative DX centre by taking another's electron.", "formula": "In64P63Sn", "nearest_dopants_apart_ang": 16.6, "vectors_ang": [[0.0, 11.771, 11.771], [11.771, 0.0, 11.771], [11.771, 11.771, 0.0]]}, "structure": {"method": "r²SCAN in VASP 6.6.1 (our patched build), on a k-mesh of 3×3×3, through Γ, with our own optimiser. PBEsol first relaxed 6 starts with no symmetry in a cell of 64 atoms: the dopant on its site, with its neighbours moved out or in, with a bond broken in either of two ways, and shaken. r²SCAN then relaxed the lowest few there, each with the symmetry that it nearly had, and the best once more with no symmetry and a bond stretched. The lowest, and up to three others that might be lower at this concentration, were then relaxed in this cell. A form with less symmetry is taken only if it's lower by about 0.03 eV. In r²SCAN, a dopant whose valence differs from the replaced atom's began with a moment, and unless one is given lost it, or was lower without it. A hybrid's own relaxation, which wasn't run, might trap a carrier that this leaves free.", "site": "P site, beside 4 In", "point_group": "-43m", "keeps_the_site's_symmetry": true, "dopant's_move_ang": 0.0, "bonds_ang": ["In 2.713", "In 2.713", "In 2.713", "In 2.713"], "moment_bohr_magnetons": 0.61, "the_replaced_atom's_bonds_ang": ["In 2.549", "In 2.549", "In 2.549", "In 2.549"], "atoms_near_the_dopant_ang": ["Sn 0.000 0.000 0.000", "In -1.567 1.567 1.567", "In 1.567 -1.567 1.567", "In -1.567 -1.567 -1.566", "In 1.567 1.567 -1.566"]}, "lattice_strain": {"method": "r²SCAN in VASP 6.6.1 (our patched build): the doped cell's stress, less the undoped cell's and corrected for the plane waves' cutoff and the forces left on its atoms, over the host's stiffness. This is the strain that would free the cell, to first order, averaged over the dopant's orientations. It includes the free carriers' own effect. The bands below are at the undoped lattice, and the gap's further change is the undoped host's under this strain, in r²SCAN.", "known_error": "Against measured lattices, for 17 dopants in Si, Ge, diamond, GaAs, GaSb and two oxides, the median error in the strain over the dopants' density was 0.25 Å³, or 9%, with every sign right, which passed our check. In those oxides, Nb's in SrTiO₃ was 1% too large, and Sn's in In₂O₃ 37% too small. It has no layered host.", "mean_linear_strain_percent": 0.175, "linear_strain_over_the_dopants'_density_ang3": 5.72, "gap's_further_change_eV": -0.031}, "bands": {"method": "Each method is a self-consistent run in VASP 6.6.1 (our patched build) on the structure above, with a Gaussian smearing of 0.08 eV and no spin–orbit coupling. Our own script unfolds its orbitals by projecting them on the host's Bloch states. A doped cell's band edge is where most of the weight of the host's edge state has gone, so the dopant's own states may lie in the gap beyond it. Where the dopant splits degenerate states, an edge or valley is the mean of those that fold onto one k-point of the cell. Changes are from the same cell with no dopant, and an edge's own shift is against the mean potential at the cores of the host's atoms beyond the dopant's neighbours. A share on an atom is that of the weight within all the atoms' spheres. Carriers count as free where over half of their orbital (or 35%, if that gives a whole number of them) lies on the host's few states nearest the edge, or nearly all on its nearest dozen, and the edge itself holds some. Two filled orbitals that share one such state evenly count as one. The plane waves reach 330 eV, with the PAW files In_d_GW, P_GW and Sn_d. Levels are from the doped cell's valence edge, and their ranges are over the k-points that were run. The dopant's own are the states with over a quarter of their weight on it, within the energies that were looked at. For these levels, an edge that isn't well defined is taken as the undoped cell's, aligned by the potential at the cores, or, in a cell with no free carriers or partly filled band, as its lowest empty level, if that is higher.", "known_error": "Which of a dopant's carriers are bound, and its own levels, weren't checked against measurements, and one dopant in a cell can't be a mixture of charge states. Mo on 6.25% of In₂O₃'s In sites has no free electrons here in HSE06, though measured Mo-doped films have 2 to 5×10²⁰ cm⁻³. In our tests on F in ZnO and Al in Si, a cutoff of 620 eV with finer grids moved the meta-GGAs' change of gap, Fermi level and mass by at most 1%. For Al in 54 atoms of Si, a finer k-mesh moved HSE06's by 3%, 1% and under 1%. The array's shape matters. For 147 dopants in two shapes of cell, scaled to one concentration, r²SCAN's change of gap differed by a median of 0.012 eV (28% of it), and for one in ten by over 0.04 eV, or more than its own size. ", "r²SCAN, a meta-GGA": {"k_mesh": "3×3×3, through Γ", "spin": "It was started with a moment, and the array's moments are all parallel. An edge's level is the two spins' mean.", "outcome": "The dopant mixes so strongly with the host's valence band that its holes are neither clearly free nor clearly bound, so they are given no number, Fermi level or mass.", "moment_bohr_magnetons": {"in_the_dopant's_sphere": 0.09, "in_its_neighbours'": 0.05}, "conduction_edge": {"shift_eV": 0.034, "weight_kept_percent": 98, "on_the_dopant_percent": 0.3, "minority_spin_over_majority_eV": 0.003}, "valence_edge": {"note": "It isn't well defined, since the dopant spreads its weight over levels that lie well apart.", "split_in_the_majority_spin_between": [{"shift_eV": -0.172, "weight_percent": 46}, {"shift_eV": 0.227, "weight_percent": 53}]}, "impurity_bands_in_the_gap": [{"spin": "majority", "mean_eV": 0.11, "range_eV": [-0.02, 0.23], "filled_percent": 90, "on_the_dopant_percent": 20, "on_its_neighbours_percent": 16, "can_hold_electrons": 2}, {"spin": "minority", "mean_eV": 0.19, "range_eV": [0.06, 0.3], "filled_percent": 62, "on_the_dopant_percent": 22, "on_its_neighbours_percent": 18, "can_hold_electrons": 2}], "energies_looked_at_eV": [-1.3, 3.3]}, "TASK, a meta-GGA made for band gaps": {"k_mesh": "3×3×3, through Γ", "spin": "It was started with a moment, and the array's moments are all parallel. An edge's level is the two spins' mean.", "outcome": "The dopant mixes so strongly with the host's valence band that its holes are neither clearly free nor clearly bound, so they are given no number, Fermi level or mass.", "moment_bohr_magnetons": {"cell": 0.87, "in_the_dopant's_sphere": 0.17, "in_its_neighbours'": 0.08}, "conduction_edge": {"shift_eV": 0.029, "weight_kept_percent": 97, "on_the_dopant_percent": 0.3, "minority_spin_over_majority_eV": 0.006}, "valence_edge": {"note": "It isn't well defined, since the dopant spreads its weight over levels that lie well apart.", "split_in_the_majority_spin_between": [{"shift_eV": -0.186, "weight_percent": 45}, {"shift_eV": 0.234, "weight_percent": 54}]}, "impurity_bands_in_the_gap": [{"spin": "majority", "mean_eV": 0.12, "range_eV": [-0.01, 0.23], "filled_percent": 97, "on_the_dopant_percent": 21, "on_its_neighbours_percent": 16, "can_hold_electrons": 2}, {"spin": "minority", "mean_eV": 0.25, "range_eV": [0.14, 0.36], "filled_percent": 55, "on_the_dopant_percent": 24, "on_its_neighbours_percent": 18, "can_hold_electrons": 2}], "dopant's_own_levels": [{"shell": "p", "lies": "in the gap", "spin": "minority", "mean_eV": 0.02, "range_eV": [-0.05, 0.14], "filled_percent": 100, "on_the_dopant_percent": 27}], "energies_looked_at_eV": [-1.1, 3.8]}, "LAK, a meta-GGA made for gaps and bonding": {"k_mesh": "3×3×3, through Γ", "spin": "It was started with a moment, and the array's moments are all parallel. An edge's level is the two spins' mean.", "outcome": "The dopant mixes so strongly with the host's valence band that its holes are neither clearly free nor clearly bound, so they are given no number, Fermi level or mass.", "moment_bohr_magnetons": {"cell": 0.97, "in_the_dopant's_sphere": 0.19, "in_its_neighbours'": 0.1}, "conduction_edge": {"shift_eV": 0.032, "weight_kept_percent": 97, "on_the_dopant_percent": 0.3, "minority_spin_over_majority_eV": 0.006}, "valence_edge": {"note": "It isn't well defined, since the dopant spreads its weight over levels that lie well apart.", "split_in_the_majority_spin_between": [{"shift_eV": -0.158, "weight_percent": 49}, {"shift_eV": 0.235, "weight_percent": 49}]}, "impurity_bands_in_the_gap": [{"spin": "majority", "mean_eV": 0.13, "range_eV": [0.01, 0.24], "filled_percent": 99, "on_the_dopant_percent": 22, "on_its_neighbours_percent": 17, "can_hold_electrons": 2}, {"spin": "minority", "mean_eV": 0.23, "range_eV": [0.01, 0.4], "filled_percent": 67, "on_the_dopant_percent": 27, "on_its_neighbours_percent": 22, "can_hold_electrons": 3}], "dopant's_own_levels": [{"shell": "p", "lies": "in the valence band", "spin": "majority", "mean_eV": -0.08, "range_eV": [-0.16, 0.01], "filled_percent": 100, "on_the_dopant_percent": 27}, {"shell": "p", "lies": "in the gap", "spin": "minority", "mean_eV": 0.22, "range_eV": [0.05, 0.36], "filled_percent": 71, "on_the_dopant_percent": 27}], "energies_looked_at_eV": [-1.2, 3.7]}, "no_result": {"HSE06": "It wasn't run in this cell."}}, "run_times": ["PBEsol relaxation of a doped cell in VASP, 6 runs (64 atoms): 302 to 533 s each on 8 vCPUs (AMD EPYC).", "r²SCAN relaxation of a doped cell in VASP, 4 runs (64 to 128 atoms): 600 to 4,953 s each on 32 vCPUs (AMD EPYC).", "r²SCAN bands of the doped cell in VASP, 2 runs (128 atoms): 2,415 to 7,054 s each on 32 vCPUs (AMD EPYC).", "r²SCAN bands of the undoped cell in VASP (128 atoms): 4,580 s on 32 vCPUs (AMD EPYC).", "TASK bands of the doped cell in VASP (128 atoms): 9,864 s on 32 vCPUs (AMD EPYC).", "TASK bands of the undoped cell in VASP (128 atoms): 3,760 s on 32 vCPUs (AMD EPYC).", "LAK bands of the doped cell in VASP (128 atoms): 7,379 s on 32 vCPUs (Intel Xeon).", "LAK bands of the undoped cell in VASP (128 atoms): 5,965 s on 32 vCPUs (AMD EPYC).", "r²SCAN stress of the doped cell in VASP (128 atoms): 5,519 s on 32 vCPUs (AMD EPYC).", "r²SCAN stress of the undoped cell in VASP (128 atoms): 2,832 s on 32 vCPUs (AMD EPYC)."]}